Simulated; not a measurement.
{"formula": "Sr2BiInO6", "space_group": "P2_1/c", "property": "electronic permittivity and Born charges", "method": {"name": "HSE06 perturbation theory, with the ions held, on the structure from r²SCAN", "program": "dft", "known_error": "In our tests of HSE06 on 19 crystals without moments, the electronic permittivity was typically 2% from the measured one, and at worst 35% too low."}, "notes": ["The indices and the reflectance, at normal incidence, hold well below the gap and above the vibrations, and the polarisability is by Clausius and Mossotti's relation. A single permittivity is a mean over directions, and the single index and the reflectance follow from the mean electronic permittivity. The principal indices are listed lowest first, and the birefringence is their spread.", "Tensors have x along a and y in the plane of a and b, and a Born tensor is that of the atom at its site's listed position, with a row for each direction of the field. An element's sites are numbered in the structure's order.", "The structure's stability wasn't tested in HSE06.", "The values leave out spin–orbit coupling.", "The remaining notes are on the crystal's structure and ground state.", "The gap of an oxide of Zn, Cd, In or tetravalent Sn in r²SCAN is often half the real one."], "caution": "Some of these results are doubtful; see the notes after them.", "structure": {"cell": {"a": 5.822, "b": 5.909, "c": 10.103, "beta": 125.15}, "sites": [["Sr", "4e", 0.2604, 0.0422, 0.7506], ["Bi", "2a", 0, 0, 0], ["In", "2d", 0.5, 0, 0.5], ["O", "4e", 0.1608, 0.0275, 0.2467], ["O", "4e", 0.249, 0.7119, 0.0464], ["O", "4e", 0.334, 0.2047, 0.0443]], "relaxed_in": "r²SCAN", "starting_structure": "a calculated one from the Alexandria database"}, "values": {"electronic_permittivity": 4.4, "refractive_index": 2.1, "principal_refractive_indices": [2.091, 2.1, 2.101], "birefringence": 0.01, "reflectance_below_the_gap": 0.126, "electronic_polarisability_Å3_per_formula_unit": 18.0, "electronic_permittivity_tensor": [[4.4, 0, 0.02], [0, 4.41, 0], [0.02, 0, 4.39]], "born_charges_e": [{"site": "Sr", "mean": 2.49, "tensor": [[2.54, -0.13, 0.07], [-0.22, 2.49, 0], [-0.04, -0.08, 2.44]]}, {"site": "Bi", "mean": 4.71, "tensor": [[4.69, -0.31, 0.54], [0.32, 4.73, 0.04], [-0.43, 0.11, 4.72]]}, {"site": "In", "mean": 3.92, "tensor": [[3.88, -0.34, -0.54], [0.34, 3.96, -0.02], [0.47, -0.16, 3.9]]}, {"site": "O1", "mean": -2.27, "tensor": [[-1.95, -0.04, 0.06], [-0.14, -1.74, -0.04], [0.11, -0.04, -3.12]]}, {"site": "O2", "mean": -2.26, "tensor": [[-2.38, 0.66, -0.08], [0.64, -2.61, 0.17], [-0.04, 0.13, -1.81]]}, {"site": "O3", "mean": -2.27, "tensor": [[-2.5, -0.62, -0.05], [-0.68, -2.49, 0.02], [-0.04, 0.06, -1.83]]}]}, "ground_state": {"method": "r²SCAN", "program": "dft", "energy_above_hull_meV_per_atom": 0, "magnetic_order": "none"}, "notes_on_the_results": {"notes": ["Those differ slightly, which adds to the error of any difference between the runs, and can by itself fail a check.", "The field's k-mesh was a little too coarse. So HSE06's response is corrected by two thirds of the change that r²SCAN shows from that mesh to a converged one, since HSE06's electronic permittivity changed by about that share in our tests. Uncorrected, the mean electronic permittivity is 4.35.", "The remaining notes are on the crystal's structure and ground state.", "Learned potentials relaxed some other structures of this formula and put them higher, and DFT didn't calculate them, so one may still be lower."]}, "run_times": {"this_property": ["HSE06 single point (20 atoms, 18 k-points): 11 s on 16 vCPUs (Intel Xeon).", "HSE06 DFPT permittivity and Born charges with their ground state (20 atoms, 18 k-points): 19 min on 16 vCPUs (Intel Xeon).", "r²SCAN DFPT permittivity and Born charges with their ground state (20 atoms, 18 k-points): 95 s on 16 vCPUs (Intel Xeon).", "r²SCAN DFPT permittivity and Born charges with their ground state (20 atoms, 60 k-points, further k-points of its own for the field's response): 94 s on 16 vCPUs (AMD EPYC).", "Together these used 6.0 vCPU-hours."]}}